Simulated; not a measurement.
{"formula": "BaY2PdSe4", "space_group": "Cmcm", "property": "refractive index and optical absorption", "method": {"name": "r²SCAN+rVV10 by independent particles, moved to HSE06's gap, without excitons, local fields, phonons or spin–orbit coupling", "program": "dft", "known_error": "In our tests on 54 crystals with direct gaps over 1.2 eV, it missed the refractive index measured below the gap by 3% on average, while Abbe numbers were about a quarter too high, and absorption near the edge was often only half the measured."}, "notes": ["The onsets share the error of HSE06's gap. In our tests on nine compounds of Pd, Pt or Ir without moments, none an oxide, fluoride or chloride, HSE06 missed the measured gap by 0.3 eV on average, either way.", "Coordinates of k are in the reciprocal axes of the conventional cell."], "caution": "Some of these results are doubtful; see the notes after them.", "structure": {"cell": {"a": 4.157, "b": 13.868, "c": 14.262}, "sites": [["Ba", "4c", 0, 0.1182, 0.25], ["Y", "8f", 0, 0.367, 0.0718], ["Pd", "4c", 0, 0.8439, 0.25], ["Se", "4a", 0, 0, 0], ["Se", "4c", 0, 0.4508, 0.25], ["Se", "8f", 0, 0.2706, 0.6082]], "relaxed_in": "r²SCAN+rVV10", "starting_structure": "a calculated one from the Alexandria database"}, "values": {"refractive_index_at_long_wavelengths": 2.79, "electronic_permittivity": 7.76, "refractive_index_at_589_nm": 3.0, "refractive_index_at_589_nm_by_polarisation": {"along a": 3.04, "along b": 2.86, "along c": 3.09}, "birefringence_at_long_wavelengths": 0.111, "birefringence_at_589_nm": 0.239, "abbe_number": null, "onset_of_direct_absorption_at_1_per_μm_eV": 1.48, "onset_above_band_gap_eV": 0.37, "onset_of_direct_absorption_at_10_per_μm_eV": 2.93, "direct_absorption_at_589_nm_per_μm": 5.4, "efficiency_of_an_ideal_solar_cell_0.5_μm_thick_by_direct_absorption_percent": 23.2}, "ground_state": {"method": "r²SCAN+rVV10", "program": "dft", "energy_above_hull_meV_per_atom": 50, "magnetic_order": "none"}, "notes_on_the_results": {"notes": ["Every transition is moved up by 0.50 eV, which makes the least direct gap 1.25 eV, as in HSE06. The band gap in HSE06 is 1.11 eV, and without phonons nothing is absorbed between the two.", "The transition across r²SCAN+rVV10's least direct gap, at a point near k = (0, 1, 0.26), is forbidden or nearly so: its Kane energy 2|p|²/m is under 0.01 eV. The first transition at that point whose mean Kane energy is 1 eV or more lies 1.97 eV higher.", "The polarisations' onsets lie close together: their spread, from where one reaches 1 per μm to where all do, is 0.01 eV.", "Up to 8 eV, the mean ε₂, smoothed by 0.1 eV, has peaks of 1.5 at 2.0 eV, 9.6 at 3.5 eV and 7.9 at 6.1 eV.", "Light of 589 nm lies above the direct gap, so the index there is the real part of a complex one, which we haven't tested and which can change fast with the wavelength. The mean index rises by 0.0759 from 656 to 486 nm, for an Abbe number of 26.3, which doesn't count, since the crystal absorbs at or near those wavelengths.", "Sunlight (AM1.5G) offers 43.9 mA/cm² above the band gap of 1.11 eV, of which a film 500 nm thick on a mirror, with no reflection at its front, absorbs 31.0 by direct transitions. With only the radiative loss of a perfect absorber with that gap, a film's efficiency would be 23.2%.", "The remaining notes are on the crystal's structure and ground state.", "At its size, the gap in r²SCAN+rVV10 is typically 20 to 40% too narrow, by our tests, and can be under half the real one."]}, "run_times": {"this_property": ["HSE06 single point with band energies (16 atoms, 40 k-points, bands at 4 k-points): 38 s on 32 vCPUs (AMD EPYC).", "HSE06 single point (16 atoms, 40 k-points): 26 s on 32 vCPUs (AMD EPYC).", "r²SCAN+rVV10 single point with independent-particle optics (16 atoms, 80 k-points, 40-point k-mesh for the optics, 229 bands, k·p interpolation between the k-points): 3.2 min on 4 vCPUs (AMD EPYC).", "r²SCAN+rVV10 single point with independent-particle optics (16 atoms, 80 k-points, 1 k-point for the optics, 65 empty bands): 61 s on 4 vCPUs (AMD EPYC).", "Together these used 51 vCPU-minutes."]}}